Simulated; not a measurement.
{"formula": "Rb4Th2(P2Se6)3", "space_group": "P-1", "property": "point defect", "of": {"defect": "Se vacancy", "site": ["Se", "2i", 0.2734, 0.0296, 0.9793]}, "method": {"name": "DD-RSH-CAM supercell at one k-point, with the atoms held where r²SCAN+rVV10 left them after a search in PBEsol, and corrected for its size", "program": "VASP 6.6.1, with our DFT code for the band gap and the permittivities, and pydefect 0.10.1 for the correction", "known_error": "Seven anion vacancies' levels were 0.2 eV from measured ones on average."}, "notes": ["The remaining notes are on the crystal's structure and ground state.", "A measured crystal that otherwise matches it is reported with a distortion to a lower symmetry, which the calculated one lacks.", "The gap in r²SCAN+rVV10 is typically 20 to 30% too narrow, by our tests."], "caution": "Some of these results are doubtful; see the notes after them.", "structure": {"cell": {"a": 10.3, "b": 10.546, "c": 16.693, "alpha": 90.4, "beta": 107.74, "gamma": 91.85}, "sites": [["Rb", "2i", 0.0239, 0.2521, 0.0321], ["Rb", "2i", 0.2585, 0.3186, 0.3705], ["Rb", "2i", 0.296, 0.8296, 0.6522], ["Rb", "2i", 0.4541, 0.7394, 0.9597], ["Th", "2i", 0.1948, 0.7755, 0.2784], ["Th", "2i", 0.2266, 0.2813, 0.6705], ["P", "2i", 0.0444, 0.9579, 0.7739], ["P", "2i", 0.0704, 0.5764, 0.4906], ["P", "2i", 0.2154, 0.085, 0.8512], ["P", "2i", 0.2739, 0.5695, 0.1218], ["P", "2i", 0.4599, 0.4948, 0.2152], ["P", "2i", 0.4911, 0.9285, 0.4466], ["Se", "2i", 0.0053, 0.9419, 0.351], ["Se", "2i", 0.0126, 0.2454, 0.4858], ["Se", "2i", 0.0313, 0.5647, 0.3518], ["Se", "2i", 0.0996, 0.7644, 0.7789], ["Se", "2i", 0.1105, 0.2711, 0.8271], ["Se", "2i", 0.1139, 0.0019, 0.1673], ["Se", "2i", 0.1237, 0.5171, 0.1871], ["Se", "2i", 0.2448, 0.4886, 0.0001], ["Se", "2i", 0.2734, 0.0296, 0.9793], ["Se", "2i", 0.2725, 0.5155, 0.5657], ["Se", "2i", 0.2945, 0.1129, 0.5379], ["Se", "2i", 0.2959, 0.7768, 0.1279], ["Se", "2i", 0.3574, 0.4507, 0.8195], ["Se", "2i", 0.3692, 0.7668, 0.4687], ["Se", "2i", 0.3741, 0.0831, 0.7886], ["Se", "2i", 0.3789, 0.0112, 0.3269], ["Se", "2i", 0.4181, 0.2947, 0.2186], ["Se", "2i", 0.468, 0.6175, 0.3277]], "relaxed_in": "r²SCAN+rVV10", "starting_structure": "a measured one from the Crystallography Open Database"}, "values": {"host_band_gap_eV": 2.8, "stable_charges": null, "transition_levels": [{"charges": "+1/0", "above_valence_band_eV": 0.45, "below_conduction_band_eV": 2.35}, {"charges": "0/-2", "above_valence_band_eV": null, "below_conduction_band_eV": null}]}, "ground_state": {"method": "r²SCAN+rVV10", "program": "our DFT code", "energy_above_hull_meV_per_atom": 0, "magnetic_order": "none"}, "notes_on_the_results": {"notes": ["From another starting structure this defect rearranged the whole cell, so a lower form exists, its energies are upper limits, and its levels may be wrong.", "Charges from +4 to −2 were calculated, in a supercell of 60 atoms whose images lie 10.3 Å apart. There, at one mean-value k-point, away from Γ, VASP relaxed 15 defect structures with PBEsol, and then, with r²SCAN+rVV10, the best at each charge that the defect held. A relaxation stops, often at its first step in the second functional, once it is predicted to gain under 4 meV more in the first or 8 meV in the second, and that gain is counted. One that runs out of steps may have up to 50 meV left. The size correction (after Kumagai and Oba) uses a static permittivity of 9.2 to 11.9 by axis. Of three sites it is on the one that is lowest at a charge of 0, by 0.46 and 0.63 eV in PBEsol. Its other charges were started only there, and on another site its levels may differ. Of the 36 sites that Se has, only three were calculated.", "VASP then ran DD-RSH-CAM on six of the defect's structures and on the perfect cell, with the atoms held. Those are the states that were stable in r²SCAN or might become so, and the hybrid hasn't tested any other charge. The valence-band top is the perfect cell's highest level, moved by r²SCAN's step from its k-point to the true top, and the gap of 2.8 eV is DD-RSH-CAM's by our DFT code. These values leave out spin–orbit coupling, which hardly changes the ground state's gap. DD-RSH-CAM's share of exact exchange falls from 100% at short range to 17% at long range, which is the inverse of the crystal's electronic permittivity, and is half way between at 0.4 Å. Where a band edge is made of f levels, DD-RSH-CAM's gap can be far too wide. In our tests of CeO₂ and ThO₂, whose f shells are empty, it is 5.0 and 7.3 eV, where HSE06 gives 3.6 and 6.1.", "The study in r²SCAN has these doubts. At a charge of −2, but for the move of the conduction-band bottom to HSE06's, electrons are bound hardly more deeply than in the perfect crystal, if at all, and may lie on the host. So that charge isn't counted. Whether a charge more negative than 0 is stable isn't known, since that turns on an energy that this method can't give. The hybrid ran only on its structures, so a level beside a charge of −2 isn't settled here either.", "A charge of +3 isn't counted, since its last carriers may belong to the host, and stay near the defect only in so small a cell. But it may be a real state of the defect.", "At a charge of +2 it was run only without spin, between two states that have spin. So a lower state there may have been missed, and the level that skips it isn't settled.", "As the Fermi level rises through the gap, the defect's charge seems to go from +3 to +1, then 0, then −2. (+3/+1) isn't settled, and came out 0.14 eV above the valence-band top and 2.66 eV below the conduction-band bottom. It takes more than one electron at once (negative U), and there the charge +2 lies 0.12 eV higher. (+1/0) lies 0.45 eV above the valence-band top and 2.35 eV below the conduction-band bottom. (0/−2) isn't settled, and came out 2.23 eV above the valence-band top and 0.58 eV below the conduction-band bottom. It takes more than one electron at once (negative U), and there the charge −1 lies 0.22 eV higher.", "Counting from the valence-band top, the study from r²SCAN+rVV10's energies, in HSE06's gap of 2.3 eV, has (+1/0) at 0.23 eV; (0/−2) at 1.77 eV. That puts (+1/0) 2.10 eV and (0/−2) 0.57 eV below HSE06's conduction-band bottom. Not all of that study's levels are settled.", "At a charge of 0, its nearest P (at first 2.13 Å away) moves about 0.1 Å inwards. At a charge of +1, with one unpaired electron and 56% of the atoms' spin on two Se, its nearest P (at first 2.13 Å away) moves about 0.05 Å inwards. At a charge of −2, its nearest P (at first 2.13 Å away) moves about 0.1 Å inwards. At a charge of +3, with one unpaired electron and 71% of the atoms' spin on four Se, its nearest P (at first 2.13 Å away) moves about 0.05 Å inwards.", "Much of the conduction-band bottom lies on Th, whose 5f levels r²SCAN+rVV10 misplaces, so the defect's levels are less sure than usual. That near the valence-band top, and at so high a charge, (+3/+1) may not lie in the gap at all, given the error of the correction for the cell's size.", "In the study in r²SCAN, the last hole at a charge of +1 is bound hardly more deeply, if at all, than one that traps itself in the perfect crystal, which gains perhaps 0.20 eV with its self-interaction avoided. So it may belong or pass to the host, and that charge may not be stable.", "The remark that a lower form exists rests on a run at a charge of −4, beyond the charges that were calculated here. So a further charge may be stable, but that doesn't show a lower form at any of these.", "The remaining notes are on the crystal's structure and ground state.", "The crystal's relaxation began in space group P1 with 60 atoms in the primitive cell, and ended within 0.03 Å of the higher symmetry of space group P-1."]}, "run_times": {"this_property": ["Our DFT code, r²SCAN DFPT permittivity and Born charges with their ground state (60 atoms, 12 k-points, further k-points of its own for the field's response): 6.6 min on 16 vCPUs (AMD EPYC).", "Our DFT code, RPA@r²SCAN dielectric matrix at one q-point with its ground state (60 atoms, 1 k-point, 7,200 empty bands, 100 eV screening cutoff): 1.7 h on 16 vCPUs (Intel Xeon).", "Our DFT code, DD-RSH-CAM single point (60 atoms, 4 k-points): 26 min on 32 vCPUs (Intel Xeon).", "Our DFT code, DD-RSH-CAM's screened stand-in single point with band energies (60 atoms, 4 k-points, bands at 3 k-points): 1.8 h on 32 vCPUs (Intel Xeon).", "Our DFT code, r²SCAN single point (60 atoms, 9 k-points): 5 s on one H100 GPU.", "Our DFT code, r²SCAN single point (60 atoms, 24 k-points): 73 s on 16 vCPUs (Intel Xeon).", "Our DFT code, r²SCAN single point with band energies, 4 runs (60 atoms): from 32 s (12 k-points, bands at 4 k-points) to 3.4 min (9 k-points, bands at 15 k-points) on 16 vCPUs (AMD EPYC), summing to 7.5 min.", "Our DFT code, HSE06 single point with band energies (60 atoms, 4 k-points, bands at 3 k-points): 37 min on 32 vCPUs (AMD EPYC).", "Our DFT code, r²SCAN DFPT Γ-point phonons, permittivity and Born charges with their ground state (60 atoms, 12 k-points, further k-points of its own for the field's response): 35 s on one H100 GPU.", "pydefect, finite-size charge corrections, 23 runs: 2 to 3 s each on 4 vCPUs (AMD EPYC), summing to 58 s.", "Its runs, timed or not, include those on the perfect crystal, and the semilocal search for the defect's structures."]}}